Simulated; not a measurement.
{"formula": "CeSn3", "space_group": "Pm-3m", "property": "the elastic constants, and the bulk, shear and Young's moduli", "method": {"name": "small strains, starting from the crystal as relaxed in vdW-DF2", "program": "VASP 6.6.1", "run_in": "vdW-DF2", "as_run": ["VASP strained the relaxed crystal, in vdW-DF2."], "in_general": "The cell is strained slightly along each independent direction, its atoms are relaxed, and the elastic constants are read from the stresses, in the ground state's own method and magnetic order. The moduli are Hill's means for a dense polycrystal at 0 K. They say how a perfect crystal gives at first, and nothing of when it yields or breaks. Our DFT code, VASP or ABINIT gives the forces and stresses, and our own scripts fit the constants to them. Outside our DFT code they also relax the atoms, and they correct VASP's stress for its cutoff."}, "notes": ["VASP strained the relaxed crystal, in vdW-DF2."], "values": {"bulk_modulus_in_GPa": 40, "shear_modulus_in_GPa": 17, "Young's_modulus_in_GPa": 45}, "structure": {"cell": {"a": 4.95}, "sites": [["Ce", "1a", 0, 0, 0], ["Sn", "3c", 0, 0.5, 0.5]], "relaxed_in": "vdW-DF2", "starting_structure": "a measured one from the Crystallography Open Database"}, "notes_on_the_results": {"notes": ["Elastic constants in GPa (atoms relaxed under strains of about 2%): C₁₁ = 57.0, C₁₂ = 32.1, C₄₄ = 21.3.", "A polycrystal, by Hill's mean: bulk modulus 40.4 GPa, shear modulus 17.2 GPa, Young's modulus 45.1 GPa, Poisson's ratio 0.31."]}, "run_times": {"this_calculation": ["The learned potential PET-OMat, finite-difference Hessian to precondition DFT's relaxation, 3 runs (8 atoms): 1 s each on 4 vCPUs (AMD EPYC), summing to 3 s.", "VASP, vdW-DF2 relaxation in a fixed cell for the elastic constants, 3 runs (8 atoms, 10×10×10 k-mesh, spin-polarised, 1 step): 6.5 to 22 min each on 16 vCPUs (Intel Xeon), summing to 46 min.", "Together these used 12 vCPU-hours."]}}